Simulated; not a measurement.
{"formula": "K2U2MoO10", "space_group": "P2_1/c", "property": "band gap", "method": {"name": "HSE06, without phonons or spin–orbit coupling, but for the values that name the coupling", "program": "dft", "known_error": ""}, "notes": ["The change that spin–orbit coupling makes to the gap is from HSE06 made self-consistent with it.", "HSE06's band edges weren't searched for again with the coupling, so its gap with that may really be narrower.", "Coordinates of k are in the reciprocal axes of the conventional cell."], "caution": "The crystal's structure or ground state is in some doubt; see the notes after the results.", "values": {"band_gap_eV": 3.73, "gap_type": "direct", "valence_top_at": "Γ", "conduction_bottom_at": "Γ", "least_direct_gap_eV": 3.73, "band_gap_with_spin_orbit_eV": 3.22, "least_direct_gap_with_spin_orbit_eV": 3.22}, "structure": {"cell": {"a": 8.111, "b": 16.088, "c": 8.324, "beta": 104.9}, "sites": [["K", "4e", 0.0685, 0.0496, 0.2745], ["K", "4e", 0.3173, 0.2389, 0.0735], ["U", "4e", 0.374, 0.5774, 0.5842], ["U", "4e", 0.3917, 0.5741, 0.1069], ["Mo", "4e", 0.139, 0.7393, 0.7906], ["O", "4e", 0.0706, 0.225, 0.2563], ["O", "4e", 0.1675, 0.6773, 0.6238], ["O", "4e", 0.1803, 0.6712, 0.9636], ["O", "4e", 0.186, 0.5131, 0.5077], ["O", "4e", 0.21, -0.005, 0.5906], ["O", "4e", 0.2809, 0.6731, 0.3231], ["O", "4e", 0.4051, 0.5354, 0.8541], ["O", "4e", 0.4346, 0.1488, 0.377], ["O", "4e", 0.4508, 0.1501, 0.8416], ["O", "4e", 0.4788, 0.5428, 0.3696]], "relaxed_in": "r²SCAN", "starting_structure": "a measured one from the Crystallography Open Database"}, "ground_state": {"method": "r²SCAN", "program": "dft", "energy_above_hull_meV_per_atom": 0, "band_gap_eV": 2.13, "band_gap_with_spin_orbit_eV": 1.62, "magnetic_order": "none"}, "notes_on_the_results": {"notes": ["The conduction bands are as low at the zone-boundary point k = (0.5, 0, 0), to within 0.01 eV.", "A uranyl group also absorbs light from about 2.5 eV (Skrodzki et al., 2018, Sci. Rep. 8, 11629), by an excitation within the group, which a band gap leaves out.", "The remaining notes are on the crystal's structure and ground state.", "The ground state's band edges weren't searched for again with spin–orbit coupling, so its gap with that may be too wide."]}, "run_times": {"this_property": ["HSE06 single point with band energies (60 atoms, 6 k-points, bands at 6 k-points): 12 min on 32 vCPUs (Intel Xeon).", "HSE06 single point (60 atoms, 4 k-points): 2.8 min on 32 vCPUs (AMD EPYC).", "HSE06+SOC single point (60 atoms, 4 k-points): 37 min on 32 vCPUs (AMD EPYC).", "Together these used 28 vCPU-hours."]}}